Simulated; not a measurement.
{"formula": "Ag2GaAl", "space_group": "R3m", "property": "optical response and colour of a metal", "method": {"name": "r²SCAN", "program": "dft", "known_error": "In our tests on 21 metals, its reflectance near 633 nm missed the measured one by 4 percentage points in the median, but by 19 to 28 in copper, TiN and AuAl₂, and in an earlier test by 38 in VN."}, "notes": ["The spectrum is that of independent particles, without local fields or spin–orbit coupling. The free electrons' damping isn't calculated, but taken as 0.1 eV. The transitions between bands are smeared by 0.1 eV, and their lifetimes, which would smooth peaks and dips, are left out.", "A reflectance is a flat surface's at normal incidence, and the colour is that of its mirror reflection in daylight. They and ε are means over polarisations. The film is free-standing and has that mean ε, and the sunlight is AM1.5G. The sphere is far smaller than the wavelength, and a value for a range is a mean over photon energy.", "r²SCAN puts the filled d bands of Ag too high, so any transitions from them begin too low, in a true metal by some tenths of an eV.", "The lowest plasmon is taken as the first energy at which ε₁ rises through zero with an ε₂ under 2, or under 5 if that zero is sharp. The strongest peak of energy loss can lie far higher. Over 8 eV ε₁ often grazes zero, so the plasmon can be many eV wide, and another zero could have counted. Its energy hasn't been tested against measurement."], "values": {"unscreened_plasma_energy_of_free_electrons_eV": 7.89, "least_unscreened_plasma_energy_over_polarisations_eV": 7.28, "polarisation_of_plasmon_and_onset": "across c", "lowest_plasmon_eV": 11.35, "interband_onset_eV": null, "reflectance_percent": {"450 nm": 76, "550 nm": 75, "633 nm": 76, "650 nm": 76}, "permittivity_at_633_nm": {"ε1": -20, "ε2": 24}, "interband_ε2": {"0.5 eV": 73, "0.75 eV": 61, "1 eV": 45, "1.25 eV": 35, "1.5 eV": 24, "2 eV": 23, "3 eV": 9.1, "5 eV": 2.9}, "plasmonic_quality_−ε1/ε2_at_633_nm": 0.83, "colour_CIELAB": {"L*": 90, "a*": 1, "b*": -1, "C*": 1}, "sunlight_absorbed_by_an_opaque_piece_percent": 21, "daylight_through_a_10_nm_film_percent": 16, "width_of_hyperbolic_range_eV": 0.0, "absorption_of_a_small_sphere_in_water_um2_per_um3": {"400 to 700 nm": 8.7, "700 to 1350 nm": 2.6}, "mean_interband_ε2_from_800_to_2500_nm": 47}, "structure": {"cell": {"a": 2.945, "c": 26.734}, "sites": [["Ag", "3a", 0, 0, 0], ["Ag", "3a", 0, 0, 0.1624], ["Ga", "3a", 0, 0, 0.5812], ["Al", "3a", 0, 0, 0.4145]], "relaxed_in": "r²SCAN", "starting_structure": "a calculated one from the Alexandria database"}, "ground_state": {"method": "r²SCAN", "program": "dft", "energy_above_hull_meV_per_atom": 57, "magnetic_order": "none"}, "notes_on_the_results": {"notes": ["The free electrons' plasma energy is 7.89 eV (8.2 across c and 7.3 along c). The plasmon is given for light polarised across c, where the crystal conducts best. With the transitions between bands, the lowest plasmon lies at 11.35 eV, where that polarisation's ε₁ rises through zero and ε₂, with the free electrons' part, is 1.3.", "For light polarised across c, the ε₂ of the transitions between bands is already over 1 at 0.3 eV, the lowest energy that is looked at, so no onset is given. A clear window, in which it stays under 1 just above the plasmon, is looked for only where the plasmon lies under 5 eV.", "At 633 nm, by axis, ε is −26 + 20i across c and −8.9 + 33i along c. Depending on the polarisation, it reflects 80% across c and 66% along c, a contrast of 14 points.", "The absorption of a small sphere of it in water has no strong, clear peak between 0.5 and 5 eV, but rises to 202 μm² per μm³ by 5 eV. The sphere's plasmon needs ε₁ near −3.5 and a small ε₂.", "From 1.57 eV to 1.67 eV, ε₁ is negative for one polarisation and positive for another. But to count as hyperbolic it has to be larger in size than ε₂ in both, and no such range is 0.05 eV wide. Within that stretch it comes nearest at 1.60 eV, where ε is −35 + 25i across c and 0.92 + 29i along c.", "The remaining notes are on the crystal's structure and ground state.", "The crystal's relaxation began in space group Cm with 4 atoms in the primitive cell, and ended within 0.03 Å of the higher symmetry of space group R3m.", "Another structure of this formula, one from Alexandria in space group Pmm2, lies 19 meV per atom below the crystal."]}, "run_times": {"this_property": ["r²SCAN single point with independent-particle optics (4 atoms, 900 k-points, 49 bands, k·p interpolation between the k-points): 2.0 min on 4 vCPUs (Intel Xeon)."]}}